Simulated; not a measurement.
{"property": "adsorption energy", "adsorbate": "SiF4", "adsorbate_name": "silicon tetrafluoride", "adsorbate_formula": "F4Si", "surface": "bare RuAl(110)", "series": ["Adsorption of the compounds SiX4 on bare RuAl(110), changing the ligands", "Adsorption of the compounds MF4 on bare RuAl(110), changing the central atom M", "Adsorption of SiF4 on bare silicides and aluminides, changing the compound"], "definition": "The energy of the slab with one adsorbate, less those of the relaxed clean slab and the free adsorbate, so that a negative one means binding. It has no zero-point, thermal or spin–orbit term.", "method": "Plane-wave PAW DFT, with a dipole correction and Gaussian smearing of 0.2 eV, extrapolated to none. r²SCAN+rVV10 relaxed the slabs at a cutoff of 570 eV with a shifted 2×2 mesh, and their energies are single points with a Γ-centred 3×3 mesh. rev-vdW-DF2 and vdW-DF2 each relaxed the lowest structure and its references again, with no search of its own (so a looser form may be lower in it) and with the slab scaled to its own lattice, at 510 eV (570 for vdW-DF2). The free adsorbate is in a box, at Γ with 0.01 eV of smearing. The DFT code's cutoffs are the middle of a smooth edge, and its single points have its search for lower electronic states. The slab's runs have no spin, though r²SCAN+rVV10 would lower the clean one's free energy at this smearing by 0.04 eV by making it magnetic, which is probably an artefact.", "slab": "The slab was cut from the bulk crystal, with 4 atomic layers. The lowest 2 are held at the bulk's places. Its cell has 32 Ru and 32 Al, and one adsorbate on one side, which is 1.00 per nm².", "search": "The learned potential PET-MAD with D3 and another learned potential proposed poses from 208 starts and 48 further moves. DFT took a few steps in 12 trials, and went on to relax 3. The search was for the whole molecule, and didn't look for its reactions, whose products may lie much lower. Starts were put in contact, so a barrier may lie between the gas and a structure here.", "known_errors": "Against 16 measured energies of NH₃ and small organic molecules on Cu, Ag, Au and Pt, r²SCAN+rVV10 failed our check. It missed them by 0.22 eV on average (31% of their mean), always binding too strongly, and changes between like cases by 0.22 eV (42%). The other methods' errors in the energies were 11% in rev-vdW-DF2, 34% in vdW-DF2 and 55% in RPBE (4 cases). None of those adsorbates had F or Si. Against the RPA on its own structures, on Cu, Ru, Mo and TiN, r²SCAN+rVV10 bound molecules more strongly by 0.42 eV on average (44%, in 38 cases), and atoms and radicals by 0.45 eV (12%, in 17). rev-vdW-DF2 did so by 21% and 13%. In 70 random cases, two searches that were at least as thorough as this one differed by over 0.05 eV in five (by up to 1.2 eV, or about 50%), and in a sixth only one of them found a minimum with the molecule whole. So a lower structure is missed in a few per cent or more. In 25 cases, 1.3 to 2 times the area moved the energy by 0.02 eV on average (1%), and 0.19 at most. On ten metallic faces two more held layers moved CO's and O's energies by 0.06 eV on average (2%), and by 0.13 at most.", "doubts": ["Some of these results are doubtful; see the notes after them."], "adsorption_energy_eV": {"r²SCAN+rVV10": -0.51, "rev-vdW-DF2": -0.45, "vdW-DF2": null}, "why_null": {"vdW-DF2": "It didn't keep this form in that functional. It is split into F3Si (bonded to the surface's Ru) and F (bonded to the surface's Al). Within the adsorbate 1 Si–F bond opened."}, "agreement": "The 2 functionals agree on the sign. They span 0.06 eV, or 12% of r²SCAN+rVV10's value.", "lower_product_from_another_start": {"about": "So in r²SCAN+rVV10 the whole adsorbate is at best metastable. The barrier to this wasn't calculated and may be high, and other products may lie lower.", "binding": "It is split into F3Si (bonded to the surface's Ru) and F (bonded to the surface's Al and Ru). Within the adsorbate 1 Si–F bond opened.", "energy_from_the_same_zero_eV": {"r²SCAN+rVV10": -0.96, "rev-vdW-DF2": -0.78, "vdW-DF2": -0.6}}, "in_r²SCAN+rVV10": {"geometry": {"about": "A bond here is a distance within 0.4 Å of the sum of two covalent radii, or 0.3 Å with H.", "binding": "Its Si is bonded to 2 Ru of the surface; 2 of its F are each bonded to 1 Al of the surface; 1 of its F is bonded to 1 Ru of the surface.", "bonds_to_the_surface": {"adsorbate Si (which had bonds to 4 F) to surface Ru": {"ang": [2.37, 2.77], "bond_index_ICOBI": [0.63, 0.13]}, "adsorbate F (which had bonds to 1 Si) to surface Al": {"ang": [1.88, 1.88], "bond_index_ICOBI": [0.32, 0.32]}, "adsorbate F (which had bonds to 1 Si) to surface Ru": {"ang": [2.36], "bond_index_ICOBI": [0.1]}}, "height_of_its_lowest_F_over_the_outermost_Al_and_Ru_ang": 1.99, "its_most_changed_bonds_free_and_adsorbed_ang": {"Si–F": [[1.559, 1.868], [1.559, 1.864], [1.559, 1.647], [1.559, 1.581]]}, "largest_move_in_the_slab_but_for_H_ang": {"Al": 0.17}, "shortest_distance_to_its_periodic_images_ang": 7.58}, "parts_of_the_energy_eV": {"straining_the_slab": 0.24, "straining_the_adsorbate": 5.15, "joining_the_two_in_those_shapes": -5.9}, "rVV10's_term_within_the_whole_eV": -0.35, "bader_charges_e": {"net_on_the_adsorbate's_atoms": -1.04, "at_its_closest_bonds_before_and_after": {"surface Al": [1.72, 2.04], "adsorbate Si (which had bonds to 4 F)": [3.4, 2.52], "adsorbate F (which had bonds to 1 Si)": [-0.85, -0.93], "surface Ru": [-1.84, -1.82]}}, "dipole_of_the_free_adsorbate_debye": 0.0, "work_function_clean_and_covered_eV": [4.82, 5.5], "d_band_centre_of_the_clean_site_from_the_fermi_level_eV": {"Ru": -0.92}, "vibrations": {"about": "Harmonic and unscaled. The slab is fixed but for atoms bonded to the adsorbate (unless 6.5 or more times as heavy as their partner), so some modes are partly the slab's. The zero-point change is with all of it fixed. The adsorbed list has only modes with over 12% of their kinetic energy on the adsorbate. Modes against the surface are rough, and those under 100 cm⁻¹ aren't listed.", "free_per_cm": [1028, 1026, 1025, 790, 381, 380, 380, 260, 259], "adsorbed_per_cm": [917, 731, 528, 494, 406, 383, 302, 299, 283, 267, 259, 255, 236, 212, 211, 188, 160, 157, 136, 131, 120, 117, 100], "change_of_zero_point_energy_on_adsorption_eV": -0.04}, "other_relaxed_structures": [{"binding": "No atom of it is within bonding distance of the surface, and it has no ordinary hydrogen bond.", "energy_from_the_same_zero_eV": -0.34}], "structure": {"about": "In Å, from the slab's nearest atom, with z along the outward normal.", "cell_ang": [[11.907, 0.0, 0.0], [-5.954, 8.42, 0.0], [0.0, 0.0, 23.0]], "adsorbate": ["Si -0.35 2.13 1.86", "F 1.26 2.12 2.19", "F -0.20 0.27 1.85", "F -1.08 2.12 3.26", "F -0.20 3.98 1.85"], "nearest_atoms_of_the_slab": ["Al 0.00 0.00 0.00", "Al 0.00 4.26 0.01", "Ru 1.55 2.13 -0.15", "Ru -1.51 2.13 -0.21", "Ru -1.46 -2.13 -0.18", "Ru -1.46 6.38 -0.18", "Al -2.97 -0.02 -0.15", "Al -2.98 4.28 -0.15", "Ru 1.50 -2.09 -0.18", "Ru 1.51 6.34 -0.18", "Al 3.00 0.02 -0.17", "Al 3.01 4.23 -0.17"]}}, "as_the_other_functionals_relaxed_it": {"rev-vdW-DF2": {"lattice_longer_by_percent": 0.5, "bond_from_its_Si_to_Ru_ang": 2.38}}, "orbital_levels_from_the_vacuum_eV": {"about": "An empty level within 1.2 eV of the vacuum is left out.", "r²SCAN+rVV10": {"free_adsorbate": {"highest_filled": -11.15}}}, "notes_on_the_results": {"doubts": ["It counts as whole, but has 2 Si–F bonds stretched by over 18%, and so has gone part of the way to a reaction."]}, "runs_below": "They are those on the slab with its adsorbate, and any that ran out of memory. The references' had like inputs, and are left out with their warnings. The first steps were stopped after six on purpose, which the DFT code can call a failure.", "run_times": ["relaxations with a learned potential, and not DFT (69 atoms): 20 s on one shared H100.", "search for poses with the learned potential PET-MAD-S 1.6.0 and D3 (69 atoms): 610 s on 16 vCPUs (AMD EPYC).", "r²SCAN+rVV10 first steps from several poses in the DFT code, 4 runs (69 atoms): 160 to 1,256 s each on 8 vCPUs (AMD EPYC, Intel Xeon).", "r²SCAN+rVV10 relaxation, 2 runs (69 atoms): 76 to 290 s each on 8 vCPUs (AMD EPYC, Intel Xeon).", "r²SCAN+rVV10 forces at displaced structures, for vibrations, in the DFT code (69 atoms): 1,443 s on 8 vCPUs (AMD EPYC).", "r²SCAN+rVV10 single point, 3 runs (69 atoms): 229 to 605 s each on 8 vCPUs (AMD EPYC, Intel Xeon).", "rev-vdW-DF2 relaxation, 2 runs (69 atoms): 154 to 229 s each on 8 vCPUs (Intel Xeon).", "rev-vdW-DF2 single point, 2 runs (69 atoms): 42 to 47 s each on 8 vCPUs (AMD EPYC).", "vdW-DF2 relaxation, 2 runs (69 atoms): 162 to 273 s each on 8 vCPUs (AMD EPYC, Intel Xeon).", "vdW-DF2 single point, 2 runs (69 atoms): 68 to 143 s each on 8 vCPUs (AMD EPYC, Intel Xeon)."]}